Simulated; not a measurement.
{"formula": "Np3Te4", "space_group": "I-43d", "property": "a calculation that gave no result", "of": {"calculation": "small strains"}, "method": {"name": "small strains, for the crystal as relaxed in r²SCAN+rVV10", "program": "The DFT code for the ground state"}, "notes": ["The remaining notes are on the crystal's structure and ground state.", "A partly filled 5f shell has several states in r²SCAN, and a calculation can end in one that is up to 0.1 eV per atom above the lowest, with another gap and another ranking of the magnetic orders. In our tests, r²SCAN's volumes for metals with moments on uranium, plutonium or americium ran from 6% too small to 15% too large.", "The ground state's moments on neptunium are the spins alone, without the orbital moments that spin–orbit coupling brings. The real moments on neptunium, and their order, may be quite different, and in many such metals they vanish.", "DFT can miss strong correlation in the 5f bands of neptunium, so the real states at the Fermi level may be quite different.", "r²SCAN+rVV10 can give a metal moments that are too large, or that the real one lacks, and can choose the wrong order."], "caution": "The crystal's structure or ground state is in some doubt; see the notes after the results.", "structure": {"cell": {"a": 9.446}, "sites": [["Np", "12a", 0.375, 0, 0.25], ["Te", "16c", 0.0749, 0.0749, 0.0749]], "relaxed_in": "r²SCAN+rVV10", "starting_structure": "a measured one from the Crystallography Open Database"}, "ground_state": {"method": "r²SCAN+rVV10", "program": "dft", "energy_above_hull_meV_per_atom": 0, "magnetic_order": "ferromagnetic"}, "notes_on_the_results": {"notes": ["A strained cell's electrons did not reach self-consistency.", "The remaining notes are on the crystal's structure and ground state.", "A distortion to a lower symmetry strains the crystal by up to 0.3% and shifts atoms by up to 0.03 Å, which is averaged out in the structure that is given."]}, "run_times": {"this_calculation": ["r²SCAN+rVV10 relaxation in a fixed cell for the elastic constants, with its SCF unconverged, 7 runs (14 atoms, 9×9×9 k-mesh, spin-polarised): 36 to 85 min each on 16 vCPUs (AMD EPYC), summing to 6.8 h."]}}